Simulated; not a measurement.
{"material": "amorphous Ge₀.₈B₀.₂O₁.₉ on 4H-SiC", "family": "amorphous insulators on GaN and silicon carbide", "design": {"channel": "4H-SiC", "host": "Ge", "guest": "B", "share": 0.2, "nitrogen": 0}, "what": "one cell of amorphous Ge₀.₈B₀.₂O₁.₉", "formula": "B8Ge32O76", "method": "Quenched from the melt with the learned potential PET-MAD, which also gave the vibrations, and relaxed with its cell in r²SCAN (our DFT code). The gap with vibrations is from one snapshot, so its difference from the gap at rest is noisy. A gap is at Γ. It passes over one filled level for every 20 anions, and up to as many empty ones that are spread over fewer than ten atoms. The optical permittivity is from r²SCAN in VASP.", "check_against_measurements": {"summary": "Barriers for holes were compared with 18 photoemission values from three groups, mostly of simple oxides on GaN. A change of insulator within one group's values was 0.63 eV off, against 1.03 eV for predicting no change, but among the metal oxides alone it was hardly better than predicting no change. Barriers for electrons failed the same check (1.6 eV off, no better than no change), and oxynitrides, the interface's own dipole and the other properties are unchecked.", "properties": {"barrier for holes": {"bar": "missed, with an error in a change of 0.63 eV, where 0.5 was allowed and predicting no change gives 1.03", "least_change_taken_as_resolved": "0.65 eV"}}, "failed": {"barrier for electrons": "an error in a change of 1.63 eV, against a bar of 0.50 and 1.60 for predicting no change"}}, "known_limit": "Against 12 measured cases on GaN and SiC, ten of this method's conduction edges were within about 0.8 eV, as often high as low. MgO's was about 3 eV too low, and that of an oxide of Al and Ti 1.5 eV too high. So a change in the barrier for electrons between insulators was no better than predicting none.", "caveats": ["By our own rule, a cell is partly crystallised if its cations' strongest Bragg peak is over half a perfect crystal's. Glassy ones have 0.15 to 0.4 of it, and some lie between.", "The hybrid's gaps of these glasses can miss those of real films by about 2 eV either way. Silica's is 9.9 eV against a measured 8.9 (Afanas'ev and Stesmans, 2000), and MgO's barriers on GaN are 2.3 eV for holes and 0.1 for electrons, against a measured 1.2 and 2.8 (Supardan and colleagues, 2019)."], "quench_ps": 14.4, "partly_crystallised": false, "density_g_cm3": 3.092, "optical_permittivity_zz": 2.368, "gap_ev": {"r2scan": 4.269, "hse06": 5.44, "dielectric_dependent_pbe0": 8.056, "dielectric_dependent_pbe0_with_vibrations": 7.717}, "cations": {"B": {"anions_around": 3.0, "median_bond_angstrom": 1.371}, "Ge": {"anions_around": 4.031, "median_bond_angstrom": 1.748}}, "largest_force_left_ev_angstrom": 0.048, "structure_from_learned_potential": {"lattice_angstrom": [[12.499, 0.0, 0.0], [0.0, 12.499, 0.0], [0.0, 0.0, 12.499]], "sites_fractional": [["O", 0.0956, 0.442, 0.4118], ["B", 0.5767, 0.8877, 0.3012], ["O", 0.8847, 0.1803, 0.7599], ["O", 0.8388, 0.6875, 0.6209], ["Ge", 0.752, 0.1116, 0.0523], ["O", 0.217, 0.0693, 0.8999], ["Ge", 0.7205, 0.8776, 0.1377], ["O", 0.7135, 0.8344, 0.4901], ["Ge", 0.7535, 0.7007, 0.51], ["O", 0.1436, 0.3618, 0.0402], ["O", 0.2581, 0.6872, 0.7496], ["Ge", 0.8738, 0.5154, 0.8611], ["O", 0.5578, 0.7789, 0.2891], ["Ge", 0.8002, 0.1749, 0.4054], ["O", 0.9054, 0.2172, 0.3228], ["O", 0.9163, 0.8538, 0.4201], ["Ge", 0.1885, 0.7866, 0.68], ["Ge", 0.5854, 0.3402, 0.3775], ["O", 0.7868, 0.0359, 0.3861], ["Ge", 0.1865, 0.4461, 0.3058], ["O", 0.42, 0.7654, 0.1096], ["O", 0.212, 0.9049, 0.7493], ["O", 0.7643, 0.9718, 0.0455], ["O", 0.7921, 0.4418, 0.7746], ["O", 0.4338, 0.4129, 0.7088], ["Ge", 0.1348, 0.4873, 0.538], ["O", 0.2545, 0.5613, 0.5238], ["O", 0.5313, 0.9437, 0.3815], ["Ge", 0.5422, 0.7222, 0.1599], ["O", 0.4154, 0.0013, 0.559], ["O", 0.7476, 0.6126, 0.1898], ["Ge", 0.0326, 0.6039, 0.1724], ["O", 0.1623, 0.3794, 0.6203], ["O", 0.6501, 0.3496, 0.6957], ["O", 0.4119, 0.5812, 0.8778], ["O", 0.4288, 0.5925, 0.4513], ["O", 0.0976, 0.2264, 0.7053], ["Ge", 0.8141, 0.9332, 0.4769], ["Ge", 0.4363, 0.8945, 0.4711], ["O", 0.1256, 0.3907, 0.8055], ["O", 0.4647, 0.1038, 0.2299], ["Ge", 0.7542, 0.1027, 0.6258], ["Ge", 0.9673, 0.6543, 0.6631], ["O", 0.195, 0.3189, 0.2509], ["B", 0.9067, 0.2048, 0.2133], ["B", 0.2374, 0.8193, 0.4488], ["Ge", 0.8786, 0.7627, 0.3187], ["O", 0.6415, 0.6208, 0.5313], ["O", 0.0024, 0.709, 0.269], ["O", 0.6353, 0.0706, 0.5557], ["O", 0.8163, 0.2001, 0.5436], ["B", 0.4787, 0.1809, 0.3061], ["O", 0.0334, 0.6708, 0.0498], ["O", 0.0503, 0.7661, 0.6714], ["Ge", 0.5232, 0.3331, 0.6357], ["B", 0.1273, 0.3321, 0.7119], ["O", 0.0408, 0.9485, 0.2428], ["O", 0.2382, 0.6772, 0.9731], ["O", 0.8149, 0.6602, 0.3898], ["O", 0.8079, 0.5816, 0.9656], ["B", 0.684, 0.4336, 0.7584], ["Ge", 0.4089, 0.8746, 0.0242], ["O", 0.1857, 0.1406, 0.1187], ["Ge", 0.5023, 0.1079, 0.5399], ["Ge", 0.1418, 0.9594, 0.8557], ["O", 0.6164, 0.5065, 0.805], ["O", 0.5334, 0.3745, 0.5027], ["O", 0.7138, 0.4279, 0.1154], ["O", 0.5142, 0.9658, 0.0423], ["O", 0.0371, 0.2144, 0.9232], ["O", 0.5306, 0.5834, 0.1664], ["O", 0.8013, 0.1594, 0.9304], ["O", 0.4742, 0.2035, 0.6385], ["Ge", 0.6455, 0.5141, 0.2077], ["Ge", 0.0648, 0.3514, 0.9262], ["O", 0.6405, 0.944, 0.2324], ["O", 0.6214, 0.1601, 0.0666], ["O", 0.3236, 0.8611, 0.3953], ["O", 0.8292, 0.8222, 0.2043], ["O", 0.9365, 0.5042, 0.1576], ["Ge", 0.0176, 0.1579, 0.7974], ["O", 0.6303, 0.465, 0.3351], ["Ge", 0.3297, 0.6951, 0.8702], ["B", 0.798, 0.1514, 0.8222], ["O", 0.1505, 0.5443, 0.2125], ["Ge", 0.1266, 0.2644, 0.1419], ["O", 0.2493, 0.8033, 0.5565], ["Ge", 0.8134, 0.5291, 0.0946], ["O", 0.3946, 0.8194, 0.8947], ["O", 0.947, 0.4243, 0.9381], ["O", 0.4935, 0.7943, 0.5454], ["O", 0.185, 0.7772, 0.1644], ["Ge", 0.1078, 0.8379, 0.2657], ["O", 0.3122, 0.4834, 0.356], ["O", 0.4987, 0.2865, 0.2796], ["Ge", 0.501, 0.0977, 0.0937], ["O", 0.8342, 0.9873, 0.6047], ["O", 0.3932, 0.1525, 0.0215], ["O", 0.7136, 0.1169, 0.7608], ["O", 0.4726, 0.6346, 0.6788], ["Ge", 0.1425, 0.7588, 0.0316], ["O", 0.8201, 0.1586, 0.1638], ["O", 0.6433, 0.7766, 0.0776], ["B", 0.3304, 0.5452, 0.445], ["O", 0.6872, 0.2461, 0.3685], ["O", 0.028, 0.0198, 0.8015], ["Ge", 0.4825, 0.5306, 0.7689], ["O", 0.0244, 0.5601, 0.5788], ["O", 0.9564, 0.6029, 0.7926], ["O", 0.1009, 0.8654, 0.9512], ["Ge", 0.2719, 0.0821, 0.028], ["O", 0.2954, 0.9477, 0.0643], ["O", 0.1484, 0.7928, 0.3937], ["Ge", 0.507, 0.6576, 0.5465], ["O", 0.9898, 0.2443, 0.1545], ["O", 0.4723, 0.1607, 0.4139]]}, "structure_after_r2scan": {"lattice_angstrom": [[12.68, -0.01, -0.137], [-0.01, 12.498, -0.131], [-0.137, -0.131, 12.294]], "sites_fractional": [["O", 0.0918, 0.4472, 0.4099], ["B", 0.5799, 0.8835, 0.3027], ["O", 0.8741, 0.1656, 0.7579], ["O", 0.8423, 0.6866, 0.6175], ["Ge", 0.7473, 0.1131, 0.0554], ["O", 0.2082, 0.0688, 0.899], ["Ge", 0.7201, 0.8762, 0.1363], ["O", 0.7163, 0.8373, 0.4862], ["Ge", 0.7549, 0.7034, 0.5061], ["O", 0.1391, 0.3541, 0.0382], ["O", 0.26, 0.6804, 0.7489], ["Ge", 0.8784, 0.5243, 0.8635], ["O", 0.5633, 0.7741, 0.2892], ["Ge", 0.7998, 0.1795, 0.4046], ["O", 0.9064, 0.2226, 0.3275], ["O", 0.9165, 0.86, 0.4202], ["Ge", 0.1924, 0.7794, 0.6777], ["Ge", 0.5871, 0.3403, 0.3717], ["O", 0.7909, 0.04, 0.3825], ["Ge", 0.1848, 0.4485, 0.3076], ["O", 0.4226, 0.7702, 0.111], ["O", 0.2102, 0.899, 0.7507], ["O", 0.7594, 0.9737, 0.047], ["O", 0.796, 0.4512, 0.7737], ["O", 0.4421, 0.4222, 0.7026], ["Ge", 0.1315, 0.4775, 0.5437], ["O", 0.2513, 0.5502, 0.5405], ["O", 0.5309, 0.9411, 0.3806], ["Ge", 0.5441, 0.7213, 0.1553], ["O", 0.4225, 0.0032, 0.5612], ["O", 0.7404, 0.615, 0.1899], ["Ge", 0.034, 0.6067, 0.1731], ["O", 0.1531, 0.3593, 0.6121], ["O", 0.6555, 0.3557, 0.6951], ["O", 0.4148, 0.5802, 0.8817], ["O", 0.4229, 0.5895, 0.4697], ["O", 0.0824, 0.212, 0.6984], ["Ge", 0.814, 0.9382, 0.4751], ["Ge", 0.4399, 0.8939, 0.4723], ["O", 0.1152, 0.3791, 0.799], ["O", 0.4633, 0.0999, 0.2273], ["Ge", 0.7533, 0.1098, 0.6262], ["Ge", 0.9686, 0.651, 0.6624], ["O", 0.1936, 0.3203, 0.2522], ["B", 0.9073, 0.2063, 0.2165], ["B", 0.242, 0.8205, 0.4508], ["Ge", 0.8809, 0.7663, 0.3167], ["O", 0.6428, 0.6252, 0.5237], ["O", 0.0044, 0.7143, 0.2696], ["O", 0.6383, 0.0784, 0.5466], ["O", 0.8137, 0.2075, 0.5454], ["B", 0.4766, 0.1797, 0.3041], ["O", 0.0399, 0.6677, 0.0473], ["O", 0.0567, 0.7581, 0.6598], ["Ge", 0.5298, 0.338, 0.6337], ["B", 0.116, 0.3168, 0.705], ["O", 0.04, 0.9531, 0.2432], ["O", 0.2448, 0.6808, 0.9769], ["O", 0.8195, 0.6634, 0.3867], ["O", 0.8135, 0.5907, 0.969], ["B", 0.6889, 0.438, 0.7633], ["Ge", 0.4112, 0.8758, 0.0217], ["O", 0.1883, 0.1388, 0.1209], ["Ge", 0.5054, 0.1108, 0.5385], ["Ge", 0.1375, 0.9544, 0.8553], ["O", 0.6218, 0.5048, 0.819], ["O", 0.5409, 0.3774, 0.4993], ["O", 0.7162, 0.4298, 0.1077], ["O", 0.5148, 0.9677, 0.0373], ["O", 0.0228, 0.2111, 0.9205], ["O", 0.5298, 0.5823, 0.1544], ["O", 0.7956, 0.1597, 0.9332], ["O", 0.481, 0.2089, 0.6388], ["Ge", 0.6424, 0.5132, 0.199], ["Ge", 0.0576, 0.3465, 0.9228], ["O", 0.6444, 0.9395, 0.2365], ["O", 0.6184, 0.162, 0.0676], ["O", 0.3255, 0.8622, 0.3967], ["O", 0.8312, 0.8186, 0.1968], ["O", 0.9334, 0.5121, 0.1643], ["Ge", 0.0073, 0.1468, 0.7943], ["O", 0.6266, 0.4646, 0.3268], ["Ge", 0.3326, 0.6928, 0.8714], ["B", 0.788, 0.1483, 0.8242], ["O", 0.1501, 0.5461, 0.2135], ["Ge", 0.1249, 0.2602, 0.1427], ["O", 0.2595, 0.797, 0.5581], ["Ge", 0.8124, 0.5344, 0.097], ["O", 0.3985, 0.8167, 0.8908], ["O", 0.9493, 0.4298, 0.9386], ["O", 0.4973, 0.7959, 0.5487], ["O", 0.1856, 0.782, 0.1687], ["Ge", 0.1071, 0.8444, 0.2685], ["O", 0.3077, 0.4851, 0.3642], ["O", 0.4976, 0.2839, 0.275], ["Ge", 0.4993, 0.0991, 0.0901], ["O", 0.8319, 0.9938, 0.606], ["O", 0.3905, 0.1525, 0.018], ["O", 0.7019, 0.122, 0.7598], ["O", 0.4959, 0.6435, 0.6918], ["Ge", 0.1459, 0.7582, 0.0331], ["O", 0.8174, 0.1648, 0.1667], ["O", 0.6407, 0.7773, 0.0717], ["B", 0.326, 0.5415, 0.4602], ["O", 0.6871, 0.2463, 0.3615], ["O", 0.0218, 0.0095, 0.8002], ["Ge", 0.4922, 0.5342, 0.7756], ["O", 0.0211, 0.5419, 0.5932], ["O", 0.9568, 0.6152, 0.7982], ["O", 0.0999, 0.8613, 0.951], ["Ge", 0.2713, 0.0816, 0.0263], ["O", 0.2975, 0.9473, 0.059], ["O", 0.1495, 0.8006, 0.3983], ["Ge", 0.5119, 0.6597, 0.5535], ["O", 0.9909, 0.2371, 0.1565], ["O", 0.4683, 0.1635, 0.4132]]}, "run_times": ["r²SCAN and HSE06 on the channel's crystal in our DFT code (8 atoms): 8 s on 16 vCPUs (Intel Xeon).", "melt, quench and vibrations of the glass with PET-MAD, 6 runs (116 atoms): 2,607 to 2,742 s each on 4 vCPUs (AMD EPYC).", "r²SCAN relaxation of the glass in our DFT code, 6 runs (116 atoms): 144 to 982 s each on 16 vCPUs (AMD EPYC, Intel Xeon).", "levels of the glass in our DFT code, once with HSE06 and twice with dielectric-dependent PBE0, 6 runs (116 atoms): 396 to 903 s each on 16 vCPUs (AMD EPYC, Intel Xeon).", "melt and quench of the insulator on the channel with PET-MAD, 10 runs (296 atoms): 1,348 to 2,479 s each on 16 vCPUs (AMD EPYC).", "r²SCAN relaxation of the stack in our DFT code, 10 runs (392 atoms): 309 to 595 s each on 16 vCPUs (AMD EPYC, Intel Xeon)."]}